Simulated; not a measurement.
{"formula": "CrSnGeO6", "space_group": "P4_2nm", "property": "dielectric response", "method": {"name": "r²SCAN+U (U = 1 eV on Cr) finite displacements for the vibrations and the Born charges, by forces and Berry phases, and HSE06 perturbation theory for the electronic permittivity, at 0 K, in its magnetic order", "program": "dft", "known_error": "In our tests of this method on magnetic insulators in which HSE06 gave a value, most of them with a U, the electronic permittivity was typically 5% from the measured one (12 crystals, whose mean errors reached 10%), and the static one typically 7% (15, many measured at room temperature, whose mean errors reached 21%)."}, "notes": ["Perturbation theory here doesn't take r²SCAN with spin, so the electronic permittivity is HSE06's, on the same structure.", "The indices and the reflectance, at normal incidence, hold well below the gap and above the vibrations, and the polarisability is by Clausius and Mossotti's relation. A single permittivity is a mean over directions, and the single index and the reflectance follow from the mean electronic permittivity. The principal indices are listed lowest first, and the birefringence is their spread.", "Tensors have x along a and y in the plane of a and b, and a Born tensor is that of the atom at its site's listed position, with a row for each direction of the field. An element's sites are numbered in the structure's order.", "The listed frequencies are harmonic, at Γ and transverse, with each degenerate set given once. Stability away from Γ wasn't calculated.", "The static permittivity is for a cell that keeps its shape, so it leaves out any part from a piezoelectric strain.", "The values leave out spin–orbit coupling.", "The remaining notes are on the crystal's structure and ground state.", "r²SCAN+U can choose the wrong magnetic order, or give one to a crystal that really has none."], "caution": "Some of these results are doubtful; see the notes after them.", "structure": {"cell": {"a": 4.521, "c": 9.034}, "sites": [["Cr", "2a", 0, 0, 0], ["Sn", "2a", 0, 0, 0.3318], ["Ge", "2a", 0, 0, 0.6669], ["O", "4c", 0.1833, 0.1833, 0.8306], ["O", "4c", 0.2022, 0.2022, 0.5091], ["O", "4c", 0.2043, 0.2043, 0.1575]], "relaxed_in": "r²SCAN+U (U = 1 eV on Cr)", "starting_structure": "a calculated one from the Alexandria database"}, "values": {"static_permittivity": 24.3, "electronic_permittivity": 5.27, "ionic_permittivity": 19.0, "refractive_index": 2.3, "principal_refractive_indices": [2.28, 2.28, 2.327], "birefringence": 0.047, "reflectance_below_the_gap": 0.155, "electronic_polarisability_Å3_per_formula_unit": 12.9, "static_permittivity_tensor": [[29.0, 0, 0], [0, 29.0, 0], [0, 0, 15.0]], "electronic_permittivity_tensor": [[5.2, 0, 0], [0, 5.2, 0], [0, 0, 5.41]], "born_charges_e": [{"site": "Cr", "mean": 5.33, "tensor": [[5.27, -1.25, 0], [-1.25, 5.27, 0], [0, 0, 5.46]]}, {"site": "Sn", "mean": 4.54, "tensor": [[4.43, -0.08, 0], [-0.08, 4.43, 0], [0, 0, 4.75]]}, {"site": "Ge", "mean": 5.01, "tensor": [[5.09, -0.22, 0], [-0.22, 5.09, 0], [0, 0, 4.85]]}, {"site": "O1", "mean": -2.29, "tensor": [[-1.97, -0.51, 0.18], [-0.51, -1.97, 0.18], [0.47, 0.47, -2.93]]}, {"site": "O2", "mean": -2.63, "tensor": [[-3.03, -1.69, 0.01], [-1.69, -3.03, 0.01], [0.08, 0.08, -1.84]]}, {"site": "O3", "mean": -2.51, "tensor": [[-2.39, -0.92, -0.7], [-0.92, -2.39, -0.7], [-0.48, -0.48, -2.76]]}], "infrared_active_frequencies_cm-1": [98, 161, 221, 228, 281, 296, 319, 331, 366, 376, 377, 457, 472, 515, 552, 563, 591, 612, 626, 648, 742, 788], "permittivity_that_each_adds": [0.56, 1.44, 1.91, 6.03, 1.64, 0.02, 0.03, 2.41, 0.13, 0.28, 0.03, 2.84, 0.68, 0.06, 0.07, 0.04, 0.03, 0.0, 0.0, 0.84, 0.0, 0.0], "other_optical_frequencies_cm-1": [146, 179, 242, 269, 273, 330, 365, 421, 444, 543, 614, 659, 688, 713, 810], "highest_polar_longitudinal_frequency_cm-1": 810}, "ground_state": {"method": "r²SCAN+U", "program": "dft", "energy_above_hull_meV_per_atom": 61, "magnetic_order": "ferromagnetic", "kind_of_order_is_decided_in_this_method": false}, "notes_on_the_results": {"notes": ["Of the 19.0 that the ions add to the mean permittivity, 6.03 comes from the vibration at 228 cm⁻¹ (kinetic energy 52% O and 40% Ge), 2.84 from that at 457 cm⁻¹ (62% O and 33% Cr) and 2.41 from that at 331 cm⁻¹ (57% O and 34% Cr). The lowest vibration that adds 0.1 or more is at 98 cm⁻¹ (65% Sn, 22% Ge and 12% O), and adds 0.56. The polar vibrations' mean frequency, weighted by what each adds and taken over inverse squares, is 239 cm⁻¹.", "The lowest optical vibration's kinetic energy is 65% Sn, 22% Ge and 12% O, and the highest one's 100% O.", "Where the gap without exact exchange is narrow or closed, as it is here, HSE06's electronic permittivity can be far off.", "For comparison, the crystal was relaxed again and calculated wholly in PBEsol, with a U of 2.8 eV on Cr. Its volume there is 0.5% larger. Its gap on the k-mesh is then 0.41 eV. That gives a mean electronic permittivity of 7.86 and a static one of 26.2, with the lowest vibration at 103 cm⁻¹. That relaxation, and any run in PBEsol with phonons or Berry phases, count in this record's times, but not in its values.", "The remaining notes are on the crystal's structure and ground state.", "The magnetic order is undecided, since the lowest states are too close to rank with confidence.", "The gap depends on the order: in r²SCAN+U and on the same k-points, another state, with opposed spins and no net moment, has a gap that is 0.25 eV wider.", "In our tests on oxides of tetravalent or pentavalent Cr, so narrow a gap in r²SCAN with a U was typically a quarter of HSE06's. So it may be several times too narrow, though the only one that we could set against measurement was too wide."]}, "run_times": {"this_property": ["r²SCAN+U finite-difference Γ-point phonons with their ground state (18 atoms, 192 k-points, spin-polarised): 7.3 min on 16 vCPUs (AMD EPYC).", "r²SCAN+U single point with Berry-phase polarisation, 22 runs (18 atoms, 256 k-points, spin-polarised): 14 to 54 s each on 16 vCPUs (AMD EPYC), summing to 13 min.", "HSE06 single point (18 atoms, 75 k-points, spin-polarised): 2.6 min on 16 vCPUs (AMD EPYC).", "HSE06 DFPT permittivity and Born charges with their ground state (18 atoms, 75 k-points, further k-points of its own for the field's response, spin-polarised): 4.3 min on 32 vCPUs (AMD EPYC).", "PBEsol+U single point, 12 runs (18 atoms, spin-polarised): from 9 s (32 k-points, light settings) to 36 s (256 k-points) on 4 vCPUs (AMD EPYC), summing to 3.5 min.", "PBEsol+U search for the lowest filling of the orbitals, 2 runs (18 atoms, spin-polarised, light settings): 9 s (16 k-points) and 30 s (18 k-points) on 4 vCPUs (AMD EPYC).", "PBEsol+U relaxation (18 atoms, 100 k-points, spin-polarised, 6 steps): 12 s on 16 vCPUs (AMD EPYC).", "PBEsol+U single point with band energies (18 atoms, 192 k-points, bands at 73 k-points, spin-polarised): 20 s on 16 vCPUs (AMD EPYC).", "PBEsol+U single point with band energies, 2 runs (18 atoms, 192 k-points, spin-polarised): 27 s (bands at 13 k-points) and 28 s (bands at 6 k-points) on 4 vCPUs (AMD EPYC).", "PBEsol+U DFPT Γ-point phonons, permittivity and Born charges with their ground state (18 atoms, 192 k-points, further k-points of its own for the field's response, spin-polarised): 2.9 min on 16 vCPUs (AMD EPYC).", "Together these used 9.6 vCPU-hours."]}}